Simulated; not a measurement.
{"formula": "N2TeSe2", "space_group": "C2/m", "property": "dielectric response", "method": {"name": "r²SCAN perturbation theory for the field, and r²SCAN+rVV10 finite displacements for the vibrations, at 0 K", "program": "dft", "known_error": "In our tests against measurements, in r²SCAN, electronic permittivities of main-group and closed-shell compounds were typically 4% too high (65 crystals), and static ones over 40 were from 6 to 130% too high, the largest worst (8, mostly measured at room temperature)."}, "notes": ["In our tests on crystals that have gaps under 1.5 eV and no Pb or Bi, the electronic permittivity was up to 40% off.", "The indices and the reflectance, at normal incidence, hold well below the gap and above the vibrations, and the polarisability is by Clausius and Mossotti's relation. A single permittivity is a mean over directions, and the single index and the reflectance follow from the mean electronic permittivity. The principal indices are listed lowest first, and the birefringence is their spread.", "Tensors have x along a and y in the plane of a and b, and a Born tensor is that of the atom at its site's listed position, with a row for each direction of the field.", "The listed frequencies are harmonic, at Γ and transverse, with each degenerate set given once. Stability away from Γ wasn't calculated.", "The values leave out spin–orbit coupling.", "The remaining notes are on the crystal's structure and ground state.", "Without spin–orbit coupling, a narrow gap in r²SCAN+rVV10 of a compound of Sb, Te, Hg or Tl can be too wide as well as too narrow.", "With spin–orbit coupling a gap in r²SCAN+rVV10 is usually too narrow, so it needn't be nearer the real one than the gap without."], "caution": "Some of these results are doubtful; see the notes after them.", "structure": {"cell": {"a": 6.804, "b": 3.933, "c": 10.705, "beta": 115.6}, "sites": [["N", "4i", 0.4481, 0.5, 0.5273], ["Te", "2a", 0, 0, 0], ["Se", "4i", 0.4502, 0, 0.1717]], "relaxed_in": "r²SCAN+rVV10", "starting_structure": "a calculated one from the Alexandria database"}, "values": {"static_permittivity": 71.9, "electronic_permittivity": 10.8, "ionic_permittivity": 61.1, "refractive_index": 3.29, "principal_refractive_indices": [1.783, 3.819, 3.834], "birefringence": 2.051, "reflectance_below_the_gap": 0.285, "electronic_polarisability_Å3_per_formula_unit": 23.6, "static_permittivity_tensor": [[106, 0, -0.43], [0, 107, 0], [-0.43, 0, 3.25]], "electronic_permittivity_tensor": [[14.7, 0, -0.16], [0, 14.6, 0], [-0.16, 0, 3.18]], "born_charges_e": [{"site": "N", "mean": -0.03, "tensor": [[0, 0, 0], [0, -0.06, 0], [-0.01, 0, -0.03]]}, {"site": "Te", "mean": 6.28, "tensor": [[9.14, 0, -0.01], [0, 9.12, 0], [-0.03, 0, 0.59]]}, {"site": "Se", "mean": -3.11, "tensor": [[-4.57, 0, 0], [0, -4.5, 0], [0.03, 0, -0.26]]}], "infrared_active_frequencies_cm-1": [24, 42, 70, 77, 77, 228], "permittivity_that_each_adds": [0.7, 8.09, 26.3, 3.45, 22.6, 0.01], "other_optical_frequencies_cm-1": [110, 118, 140, 141, 169, 2397], "highest_polar_longitudinal_frequency_cm-1": 229}, "ground_state": {"method": "r²SCAN+rVV10", "program": "dft", "energy_above_hull_meV_per_atom": 33, "magnetic_order": "none"}, "notes_on_the_results": {"notes": ["Light that passes straight through the layers has indices of 3.819 and 3.833, which differ by 0.014. The least direct gap is only 1.20 eV in r²SCAN+rVV10, whose gaps are usually too narrow, so the electronic permittivity and the figures that grow with it may be too large. In our tests r²SCAN's ε∞ was 7% above measurement in GaAs, but 29% in Cu₂O, whose band edge has d states.", "For a field straight across the layers the static permittivity is 3.25. Of the 61.1 that the ions add to the mean permittivity, 26.3 comes from the vibration at 70 cm⁻¹ (kinetic energy 47% Te, 40% Se and 13% N), 22.6 from that at 77 cm⁻¹ (50% Se and 43% Te) and 8.09 from that at 42 cm⁻¹ (83% N and 17% Te). The lowest vibration that adds 0.1 or more is at 24 cm⁻¹ (91% N), and adds 0.70. The polar vibrations' mean frequency, weighted by what each adds and taken over inverse squares, is 63 cm⁻¹.", "The lowest optical vibration's kinetic energy is 91% N, and the highest one's 100% N.", "The lowest vibration at Γ, at 24 cm⁻¹, is too near zero to tell whether the crystal would distort.", "The structure's symmetry forbids piezoelectricity.", "The remaining notes are on the crystal's structure and ground state.", "The crystal's relaxation moved far from the starting structure."]}, "run_times": {"this_property": ["r²SCAN+rVV10 finite-difference Γ-point phonons with their ground state, 2 runs (5 atoms): 74 s (192 k-points) and 2.3 min (672 k-points) on 16 vCPUs (Intel Xeon).", "r²SCAN DFPT permittivity and Born charges with their ground state (5 atoms, 192 k-points, 400-point k-mesh for the density and further k-points of its own for the field's response): 53 s on 16 vCPUs (AMD EPYC).", "Together these used 71 vCPU-minutes."]}}